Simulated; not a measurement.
{"formula": "C6H6N2O2S", "space_group": "P2_1/c", "property": "refractive index and optical absorption", "method": {"name": "r²SCAN+rVV10 by independent particles, moved to HSE06's gap, without excitons, local fields, phonons or spin–orbit coupling", "program": "dft", "known_error": "In our tests on three crystals of molecules or rare-gas atoms the refractive index was 6 to 9% too high, partly because their relaxed cells are denser than the measured ones."}, "notes": ["Local fields, which are strong in a molecule or a molecular ion, would lower the index most along its bonds, and can halve the birefringence, though they hardly changed a carbonate's.", "The onsets rest on HSE06's gap, which is too narrow in such crystals, and leave out excitons, which lower a real edge and so take back much of that error, or reverse it. In our two tests, that gap lay 0.3 and 0.4 eV above the measured edge of absorption.", "The remaining notes are on the crystal's structure and ground state.", "In a crystal of molecules, the gap in r²SCAN+rVV10 was typically 35 to 45% narrower than by G₀W₀ in our tests."], "structure": {"cell": {"a": 8.012, "b": 9.707, "c": 9.903, "beta": 117.87}, "sites": [["C", "4e", 0.0104, 0.2055, 0.3308], ["C", "4e", 0.089, 0.7079, 0.8118], ["C", "4e", 0.2561, 0.5097, 0.6013], ["C", "4e", 0.3245, 0.118, 0.3119], ["C", "4e", 0.4282, 0.5236, 0.2107], ["C", "4e", 0.446, 0.5358, 0.6518], ["H", "4e", -0.0352, 0.2371, 0.4144], ["H", "4e", -0.0303, 0.0976, 0.3044], ["H", "4e", 0.1481, 0.5498, 0.4929], ["H", "4e", 0.3454, 0.6734, 0.9737], ["H", "4e", 0.2768, 0.509, 0.1619], ["H", "4e", 0.4944, 0.5976, 0.5864], ["O", "4e", -0.0134, 0.1288, 0.6384], ["O", "4e", 0.2726, 0.731, 0.8755], ["N", "4e", 0.193, 0.067, 0.1803], ["N", "4e", 0.4882, 0.6008, 0.1306], ["S", "4e", 0.2619, 0.2168, 0.4289]], "relaxed_in": "r²SCAN+rVV10", "starting_structure": "a measured one from the Crystallography Open Database"}, "values": {"refractive_index_at_long_wavelengths": 1.79, "electronic_permittivity": 3.2, "refractive_index_at_589_nm": 1.84, "refractive_index_at_589_nm_by_polarisation": {"along b": 1.72, "perpendicular to the ab plane": 1.85, "along a": 1.93}, "birefringence_at_long_wavelengths": 0.187, "birefringence_at_589_nm": 0.203, "abbe_number": 23, "onset_of_direct_absorption_at_1_per_μm_eV": 4.16, "onset_above_band_gap_eV": 0.03, "onset_of_direct_absorption_at_10_per_μm_eV": 4.24, "direct_absorption_at_589_nm_per_μm": 0, "efficiency_of_an_ideal_solar_cell_0.5_μm_thick_by_direct_absorption_percent": 0.0}, "ground_state": {"method": "r²SCAN+rVV10", "program": "dft", "energy_above_hull_meV_per_atom": 224, "magnetic_order": "none"}, "notes_on_the_results": {"notes": ["Every transition is moved up by 0.84 eV, which makes the least direct gap 4.15 eV, as in HSE06. That is also its band gap, to within 0.02 eV.", "The transition across r²SCAN+rVV10's least direct gap, at Γ, is forbidden or nearly so: its Kane energy 2|p|²/m is under 0.01 eV. The first transition at that point whose mean Kane energy is 1 eV or more lies 0.70 eV higher. But absorption is strong just above that gap, so the transition across the least direct gap doesn't describe the edge.", "The polarisations' onsets lie close together: their spread, from where one reaches 1 per μm to where all do, is 0.06 eV.", "Up to 11 eV, the mean ε₂, smoothed by 0.1 eV, has 6 peaks, of which the lowest in energy and the most prominent are 2.5 at 4.4 eV, 4.3 at 5.1 eV, 3.1 at 7.0 eV and 2.6 at 9.7 eV.", "The remaining notes are on the crystal's structure and ground state.", "Its volume ends 7% smaller than in the measured structure from which it began. The calculation leaves out thermal and zero-point expansion."]}, "run_times": {"this_property": ["HSE06 single point with band energies (68 atoms, 8 k-points, bands at 6 k-points): 54 s on 32 vCPUs (Intel Xeon).", "r²SCAN+rVV10 single point with independent-particle optics (68 atoms, 24 k-points, 281 bands, k·p interpolation between the k-points): 72 s on 16 vCPUs (Intel Xeon).", "r²SCAN+rVV10 single point with independent-particle optics (68 atoms, 24 k-points, 1 k-point for the optics, 95 empty bands): 21 s on 16 vCPUs (AMD EPYC).", "Together these used 54 vCPU-minutes."]}}